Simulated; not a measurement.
{"formula": "MoNiPt6", "space_group": "C2/m", "property": "plasma frequency and Fermi velocity", "method": {"name": "r²SCAN", "program": "The DFT code and BoltzTraP2 26.3.1", "known_error": "In our tests on 28 metals, its plasma frequencies missed the measured ones by 13% in the median and were mostly too high, most of all in the magnets Fe and FeSn, at 1.7 and 2.6 times the measured."}, "notes": ["BoltzTraP2 interpolated the bands from 3727 irreducible k-points. The sums over the Fermi surface are at 300 K, without spin–orbit coupling. The plasma frequency is Drude's, unscreened. All electrons are taken to have one mean free path λ, which isn't calculated. Correlations that make electrons heavier are left out.", "These are the figures of the magnetic order that is given, and can change much with that order.", "The remaining notes are on the crystal's structure and ground state.", "A non-collinear magnetic order, of which none was calculated, may be lower.", "r²SCAN can give a metal moments that are too large, or that the real one lacks, and can choose the wrong order."], "caution": "The crystal's structure or ground state is in some doubt; see the notes after the results.", "values": {"plasma_frequency_eV": 3.5, "rms_fermi_velocity_1e5_m_per_s": 2.9, "resistivity_times_mean_free_path_1e-16_ohm_m2": 13.1, "lowest_plasma_frequency_eV": 3.22, "highest_plasma_frequency_eV": 3.78, "resistivity_times_mean_free_path_along_best_axis_1e-16_ohm_m2": 12.1, "resistivity_times_mean_free_path_along_worst_axis_1e-16_ohm_m2": 14.0, "spin_polarisation_of_current_percent": 14}, "structure": {"cell": {"a": 8.775, "b": 3.875, "c": 7.777, "beta": 116.64}, "sites": [["Mo", "2a", 0, 0, 0], ["Ni", "2c", 0, 0, 0.5], ["Pt", "4i", 0.2492, 0, 0.8735], ["Pt", "4i", 0.2531, 0, 0.3778], ["Pt", "4i", 0.4981, 0, 0.753]], "relaxed_in": "r²SCAN", "starting_structure": "a calculated one from the Alexandria database"}, "ground_state": {"method": "r²SCAN", "program": "dft", "energy_above_hull_meV_per_atom": 14, "magnetic_order": "ferromagnetic", "kind_of_order_is_decided_in_this_method": false}, "notes_on_the_results": {"notes": ["The plasma frequency is 3.78 eV at 2° from the normal to the bc plane, 3.48 at 2° from c and 3.22 along b, with a root mean square of 3.50.", "The resistivity times λ is 12.1 × 10⁻¹⁶ Ω m² at 11° from the normal to the bc plane, 13.5 at 11° from c and 14.0 along b, with a harmonic mean of 13.1.", "The mean plasma frequency is 2.65 eV for the majority spin and 2.29 eV for the minority spin, which add in squares. In these sums the two spins have 0.40 and 0.43 states per eV and atom, with root-mean-square velocities of 3.16 and 2.63 × 10⁵ m/s. With one relaxation time, the current's spin polarisation is 14%, in favour of the majority spin.", "The remaining notes are on the crystal's structure and ground state.", "The magnetic order is undecided, since the lowest states are too close to rank with confidence."]}, "run_times": {"this_property": ["r²SCAN single point with band energies, 15 runs (8 atoms, 1,152 k-points, spin-polarised): from 34 s (bands at 533 k-points) to 64 s (bands at 454 k-points) on 16 vCPUs (AMD EPYC), summing to 12 min.", "BoltzTraP2, band interpolation and Boltzmann transport, 3 runs (8 atoms): from 6 s (13 bands, 163 irreducible k-points) to 12 s (14 bands, 1,363 irreducible k-points) on 4 vCPUs (AMD EPYC), summing to 25 s.", "BoltzTraP2, band interpolation and Boltzmann transport (8 atoms, 14 bands, 3,727 irreducible k-points): 32 s on 32 vCPUs (AMD EPYC).", "Together these used 3.6 vCPU-hours."]}}